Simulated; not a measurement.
{"formula": "CaCrO4", "space_group": "I4_1/amd", "property": "surface energy and band edges", "of": {"face": "(1 0 1)", "termination": "Ca, with 2 O at 0.43 Å beneath it as cut"}, "method": {"name": "r²SCAN on a slab, with HSE06 for the band edges that are marked so", "program": "dft", "known_error": "In our tests on ten faces, ionisation energies were on average 0.4 eV off in HSE06 and 0.8 in r²SCAN, and up to 1.1 and 1.7 too low (MgO), and seven faces' affinities 0.3 and 0.4 eV off on average, and up to 0.9 and 1.2; the surface energy is untested."}, "notes": ["The cut breaks 17.4 Ca–O (2.38 to 2.49 Å) bonds per nm², for the two new faces together.", "The slab is bare and stoichiometric. A learned potential (PET-OMat) chose its cut and starting positions, from which r²SCAN relaxed it, with its middle held. A reconstruction may have been missed.", "The remaining notes are on the crystal's structure and ground state.", "In a chromate or an alkali metal's vanadate, the gap in r²SCAN can be too wide, as four were by 15 to 23% in our tests."], "structure": {"origin_choice": 2, "cell": {"a": 7.23, "c": 6.254}, "sites": [["Ca", "4a", 0, 0.75, 0.125], ["Cr", "4b", 0, 0.25, 0.375], ["O", "16h", 0, 0.0702, 0.2154]], "relaxed_in": "r²SCAN", "starting_structure": "a measured one from the Crystallography Open Database", "slab": {"atoms": 60, "thickness_A": 23.7, "surface_cell": {"a": 5.99, "b": 5.99, "gamma": 105.8}}}, "values": {"surface_energy_J_per_m2": 0.63, "ionisation_energy_eV": 6.17, "electron_affinity_eV": 3.57, "ionisation_energy_hse06_eV": 6.87, "electron_affinity_hse06_eV": 3.18, "gap_at_face_eV": 2.6, "tensile_surface_stress_averaged_over_directions_N_per_m": 0.3, "outer_atoms_move_out_from_slab_middle_A": {"Ca": -0.33}}, "ground_state": {"method": "r²SCAN", "program": "dft", "energy_above_hull_meV_per_atom": 0, "magnetic_order": "none"}, "notes_on_the_results": {"notes": ["Another cut of this face gives 0.69 J/m²."]}, "run_times": {"this_property": ["The learned potential PET-OMat, first guess at the structure, which DFT may not use (12 atoms): 13 s on 4 vCPUs (Intel Xeon).", "The learned potential PET-OMat, screening and relaxations of candidate slabs, 3 runs (at most 128 atoms): from 78 s (1 face) to 8.5 min (13 faces) on 16 vCPUs (AMD EPYC), summing to 12 min.", "r²SCAN relaxation in a fixed cell, 8 runs (9 k-points, cell with vacuum): from 10 s (36 atoms, 5 steps) to 23 s (60 atoms, 5 steps) on 16 vCPUs (AMD EPYC), summing to 2.1 min.", "r²SCAN single point, 8 runs: from 11 s (12 atoms, 96 k-points) to 37 s (36 atoms, 12 k-points, cell with vacuum) on 4 vCPUs (AMD EPYC), summing to 2.9 min.", "r²SCAN single point, 7 runs (cell with vacuum): from 10 s (36 atoms, 16 k-points) to 23 s (48 atoms, 16 k-points) on 16 vCPUs (AMD EPYC), summing to 1.9 min.", "r²SCAN single point with band energies, 4 runs (cell with vacuum): from 30 s to 46 s (both of those: 60 atoms, 16 k-points, bands at 24 k-points) on 16 vCPUs (AMD EPYC), summing to 2.5 min.", "r²SCAN single point with band energies, 2 runs (12 atoms, bands at 1 k-point): 7 s (4×4×4 k-mesh) and 7 s (45 k-points) on 4 vCPUs (AMD EPYC).", "HSE06 single point (12 atoms, 4×4×4 k-mesh): 9 s on 16 vCPUs (AMD EPYC).", "HSE06 single point, 4 runs (36 atoms, cell with vacuum): from 3.9 min (4 k-points) to 7.9 min (9 k-points) on 16 vCPUs (AMD EPYC), summing to 21 min.", "Together these used 11 vCPU-hours.", "These runs were for 4 cuts of its faces together."]}}